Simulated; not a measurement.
{"formula": "Cs3RbHg2Sn2", "space_group": "Pm", "property": "relaxed structure and formation energy", "method": {"name": "r²SCAN", "program": "our DFT code", "known_error": "On alloys and other crystals with few anions or none in our tests, it missed measured formation enthalpies by 0.05 eV per atom and volumes by 1.5% on average. Its competing phases and elements may have used any of our builds. Put on one zero, their energies agreed within 0.13 meV per atom in nine of ten, but about one magnetic run in fifty ended in another state."}, "notes": ["A learned potential took the relaxation's first steps, and DFT finished it. No distortion of lower symmetry was looked for, except any that an order of spins or orbitals brings, so the crystal may be unstable against one.", "The values with spin–orbit coupling rest on a further run, with no atom moved. All the others leave it out. In our tests on six compounds, our DFT code and VASP differed by 0.01 eV per atom on average in the coupling's effect on the formation energy.", "The hull is built from a list of measured and predicted phases of these elements, in the same method. Most of those were relaxed by a learned potential and then loosely by DFT, which in a few left the potential's cell as it was.", "A label such as Cs1 counts that element's sites, in the structure's order.", "Our list of phases has no other structure of this formula, so none was compared."], "caution": "Some of these results are doubtful; see the notes after them.", "values": {"formation_energy_eV_per_atom": -0.342, "energy_above_hull_meV_per_atom": 1, "cohesive_energy_eV_per_atom": 1.62, "band_gap_eV": 0.55, "gap_is_direct": true, "least_direct_gap_eV": 0.55, "density_g_per_cm3": 5.12, "volume_Å3_per_atom": 45.48, "magnetic_order": "none", "formation_energy_with_spin_orbit_eV_per_atom": -0.362, "band_gap_with_spin_orbit_eV": 0.53, "least_direct_gap_with_spin_orbit_eV": 0.53, "dimensions_of_bonding": 3, "is_polar": true, "nearest_neighbours_Å": {"Hg–Sn": 2.77, "Rb–Hg": 3.9, "Cs–Hg": 3.94, "Cs–Rb": 3.96}, "neighbours": {"Cs1": "4 Hg (2 at 3.94 and 2 at 4.41 Å), 5 Cs at 3.98 to 4.89 Å, 4 Sn (1 at 4.07, 1 at 4.10 and 2 at 4.34 Å) and 2 Rb at 4.51 Å", "Cs2": "2 Hg at 3.95 Å, 4 Sn (1 at 3.96, 1 at 4.02 and 2 at 4.06 Å), 5 Cs (1 at 3.98 and 4 at 4.48 to 4.89 Å) and 2 Rb at 4.46 Å [2 more Hg at 4.72 Å]", "Cs3": "3 Rb (1 at 3.96, 1 at 4.55 and 1 at 4.84 Å), 4 Hg (2 at 3.97 and 2 at 4.33 Å), 4 Sn (1 at 4.11, 1 at 4.13 and 2 at 4.29 Å) and 4 Cs (2 at 4.33 and 2 at 4.55 Å)", "Rb": "2 Hg at 3.90 Å, 7 Cs (1 at 3.96 and 6 at 4.46 to 4.84 Å) and 4 Sn (1 at 3.97, 1 at 3.98 and 2 at 4.08 Å) [2 more Hg at 4.83 Å]", "Hg": "2 Sn at 2.77 Å (176° apart), 2 Hg at 3.59 and 3.60 Å, 1 Rb at 3.90 Å and 5 Cs at 3.94 to 4.41 Å", "Sn1 and Sn2": "2 Hg at 2.77 Å (81° apart), 6 Cs at 3.96 to 4.34 Å and 2 Rb at 3.97 to 4.08 Å"}, "lowest_mixture_of_other_formulas": [{"formula": "Cs2HgSn", "space_group": "Cmcm", "share_of_atoms": 0.75, "formation_energy_eV_per_atom": -0.351, "structure_is_from": "Alexandria"}, {"formula": "Rb2HgSn", "space_group": "Cmcm", "share_of_atoms": 0.25, "formation_energy_eV_per_atom": -0.321, "structure_is_from": "Alexandria"}], "energy_above_that_mixture_meV_per_atom": 1}, "structure": {"cell": {"a": 7.118, "b": 7.194, "c": 7.52, "beta": 109.12}, "sites": [["Cs", "1a", 0, 0, 0], ["Cs", "1a", 0.3471, 0, 0.6791], ["Cs", "1b", 0.0462, 0.5, 0.3326], ["Rb", "1b", 0.7092, 0.5, 0.6598], ["Hg", "2c", 0.5207, 0.2496, 0.1736], ["Sn", "1a", 0.7637, 0, 0.4249], ["Sn", "1b", 0.2962, 0.5, 0.909]], "relaxed_in": "r²SCAN", "before_relaxation": {"source": "a calculated one from the Open Quantum Materials Database", "space_group": "Pm", "cell": {"a": 7.301, "b": 7.146, "c": 7.411, "beta": 107.72}, "sites": [["Cs", "1a", 0, 0, 0], ["Cs", "1a", 0.3443, 0, 0.6663], ["Cs", "1b", 0.0342, 0.5, 0.3495], ["Rb", "1b", 0.6959, 0.5, 0.6899], ["Hg", "2c", 0.5163, 0.2497, 0.1808], ["Sn", "1a", 0.7702, 0, 0.4299], ["Sn", "1b", 0.2767, 0.5, 0.9182]]}}, "notes_on_the_results": {"notes": ["With a gap as narrow as this crystal's, r²SCAN can put the wrong valley lowest, as it does in Ge.", "The formation energy is relative to bcc Cs, bcc Rb, solid Hg and grey Sn.", "No moments survive from a start with parallel spins.", "The band gap is direct, at Γ.", "Without spin–orbit coupling, a narrow gap in r²SCAN of a compound of Sb, Te, Hg or Tl can be too wide as well as too narrow."]}, "run_times": {"relaxation_and_ground_state": ["The learned potential PET-MAD, first guess at the structure, which DFT may not use (8 atoms): 14 s on 4 vCPUs (Intel Xeon).", "Our DFT code, r²SCAN single point, 3 runs (8 atoms): from 20 s (36 k-points) to 46 s (24 k-points, spin-polarised) on 4 vCPUs (Intel Xeon), summing to 97 s.", "Our DFT code, r²SCAN relaxation, 2 runs (8 atoms): 20 s (48 k-points, 7 steps) and 29 s (120 k-points, 4 steps) on 16 vCPUs (Intel Xeon).", "Our DFT code, r²SCAN single point with band energies (8 atoms, 72 k-points, bands at 126 k-points): 21 s on 16 vCPUs (Intel Xeon).", "Our DFT code, r²SCAN single point with band energies (8 atoms, 72 k-points, bands at 5 k-points): 30 s on 4 vCPUs (Intel Xeon).", "Our DFT code, r²SCAN+SOC single point with band energies (8 atoms, 36 k-points, bands at 13 k-points): 34 s on 16 vCPUs (Intel Xeon).", "Together these used 37 vCPU-minutes."]}}